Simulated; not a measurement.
{"material": "amorphous SiO₂/largely crystalline HfO₂ with an oxide layer of 50% B and 50% Dy", "family": "dipole layers between amorphous silica and largely crystalline hafnia", "design": {"dopant": "B", "codopant": "Dy", "share": 50}, "added_cations_1e14_per_cm2": {"B": 3.63, "Dy": 3.63}, "method": "Learned potentials made this structure. NEP89 quenched the two films, and PET-MAD relaxed them, and then, with every mass set to 25 u, melted the middle of the stack at 5000 K, held it at 3200 K for 4.5 ps, cooled it to 1400 K in 9 ps and then to 100 K, and relaxed it. r²SCAN in our DFT code at 500 eV (PAW, Γ point, dipole correction) then relaxed it for up to 12 steps, towards 0.12 eV/Å. Atoms tagged 0 stayed where the potentials put them, and those tagged 2 moved as one body. The undoped stacks' and crystalline oxides' values were calculated beforehand in our DFT code, with the same PAW files. A threshold shift is the vacuum step of a blank, which is the same stack with a layer of HfO₂, less this stack's. The learned potential is poor for open 4f shells, so it melted Y in place of Dy, and only the DFT relaxation tells the two apart. There Dy is trivalent, with its 4f electrons held in the core, so their levels are left out of the gap.", "check_against_measurements": "This method missed its check: for six elements, differences between mean shifts were 0.32 V off, where 0.25 was allowed and predicting no change gives 0.44. That supports a large change's direction, and not its size. The other quantities are unchecked. No measured shift was compared for B. Measured with Dy alone, in other stacks: about −0.25 V from a 1 nm cap, of which an unknown share reached the interface (Van Elshocht et al., Journal of Vacuum Science and Technology B 27, 209, 2009).", "limits": "There is no silicon channel, gate metal or fixed charge, and the layer was put at the interface by hand. The potentials have no explicit long-range electrostatics. PET-MAD's energies favour large dipoles more than r²SCAN's do, so it probably exaggerates differences between layers. The slab's free faces can set its gap. The melt's height is fixed by an assumed volume for each oxide, which the added thickness mostly repeats.", "note": "This is one small glass. Its step scatters from glass to glass by 0.6 to 1.2 V, depending on the layer, so only the mean of many is a prediction. A state's shares are as our DFT code divides it among the atoms, and another division would give other shares.", "caution": "Some of these results are doubtful; see the notes after them.", "zero_of_the_shifts": "The blank only adds HfO₂ to HfO₂, which should shift nothing, yet its vacuum step lies 0.26 ± 0.05 V from that of the stack with no layer, for an unknown cause. So the zero of these shifts is unsure by about that much, and those from the blank were mostly more negative than the measured ones.", "threshold_shift_of_all_cells_V": {"mean": -0.361, "standard_error": 0.077, "cells": 128, "mean_from_the_stack_with_no_layer": -0.097}, "r2SCAN": {"vacuum_step_hafnia_less_silica_eV": -1.574, "slab_gap_eV": 3.936, "highest_filled_state_shares": {"O": 0.92, "Si": 0.01, "Hf": 0.05, "Dy": 0.01, "B": 0.0}, "lowest_empty_state_shares": {"O": 0.42, "Si": 0.0, "Hf": 0.56, "Dy": 0.01, "B": 0.01}, "threshold_shift_V": 0.576, "largest_force_left_eV_per_angstrom": 0.059, "dopants": {"B": {"effective_coordination_number": 2.97, "oxygen_bond_angstrom": 1.37, "share_of_its_oxygens_on_Si": 0.27, "share_of_its_oxygens_on_Hf": 0.64}, "Dy": {"effective_coordination_number": 5.22, "oxygen_bond_angstrom": 2.279, "share_of_its_oxygens_on_Si": 0.35, "share_of_its_oxygens_on_Hf": 0.75}}, "Si_O_Si_bridges": 40, "oxygens_on_one_Si": 16, "O_O_bonds": 0}, "structure_from_the_learned_potentials": {"cell_angstrom": [10.5, 10.5, 29.0], "elements": "O O Si Si Si Si O Si O O O Si O O O O O O O O Si Si Si Si O O O O O O O Si O O O O O O Si O Si O O O Si Si Si Si O O Si Si Si O O O Si O O O O O O Si Si Si O O O O O O Hf O O O Hf O Hf O O Hf Hf O Hf O O O O Hf O Hf Hf O O O O O O O O O O O O O O O O Hf O O Hf Hf O Hf O O O O Hf Hf Hf O Hf Hf Hf Hf O O O O O O Hf O O O O Hf Hf O O Hf Dy B Dy O O O B Dy O O Dy O O B O O O O B O", "tags": "01000011111001110101001001000010001001101101101111101111101100010011000011211122222122212221112211222121211111121222211212121221121122211211212111111111111111111111", "positions_angstrom": [[1.488, 1.186, 6.976], [3.563, 1.307, 10.17], [5.208, 3.607, 6.32], [2.001, 6.512, 8.541], [0.108, 1.765, 7.671], [2.524, 10.424, 6.75], [7.016, 9.781, 10.929], [4.224, 1.641, 16.518], [1.067, 5.886, 14.108], [5.159, 10.034, 12.765], [8.755, 3.3, 11.694], [10.142, 4.735, 7.97], [2.964, 9.984, 8.269], [9.264, 0.146, 10.523], [4.636, 9.453, 10.167], [3.178, 5.833, 12.383], [0.076, 7.246, 5.177], [8.784, 7.963, 12.685], [6.92, 10.474, 6.189], [2.45, 8.746, 12.222], [5.449, 0.636, 6.523], [6.545, 5.991, 6.462], [10.305, 6.32, 15.054], [3.738, 6.014, 6.185], [5.057, 3.62, 7.937], [6.794, 4.124, 10.03], [7.717, 6.801, 5.706], [5.443, 2.107, 5.843], [2.614, 6.814, 5.352], [1.752, 9.341, 5.818], [2.406, 7.246, 9.902], [5.653, 4.68, 9.0], [9.348, 0.839, 7.161], [1.266, 7.563, 7.545], [8.929, 8.025, 10.072], [9.539, 5.99, 7.15], [3.376, 6.123, 7.77], [1.012, 9.476, 10.148], [8.325, 4.344, 10.573], [9.103, 8.836, 6.291], [5.608, 9.152, 11.458], [0.4, 1.578, 9.217], [10.342, 3.314, 7.19], [2.683, 1.869, 15.952], [2.691, 5.998, 13.936], [9.23, 7.217, 6.106], [2.667, 1.812, 11.435], [9.345, 7.212, 11.389], [4.425, 5.008, 10.076], [9.208, 4.373, 9.223], [0.332, 0.429, 10.355], [4.172, 0.146, 9.148], [3.829, 4.597, 11.527], [6.57, 2.592, 13.596], [8.52, 5.808, 11.329], [0.446, 7.157, 11.451], [1.621, 8.19, 10.97], [7.96, 9.428, 8.386], [1.166, 1.19, 11.514], [5.896, 7.629, 11.94], [6.523, 4.466, 5.894], [3.907, 4.44, 5.757], [3.986, 0.092, 6.003], [8.266, 9.488, 9.972], [1.427, 7.761, 5.928], [8.323, 10.082, 6.959], [3.311, 7.324, 14.692], [2.61, 3.456, 11.446], [5.176, 6.732, 5.995], [1.083, 5.178, 8.581], [6.45, 5.825, 8.113], [5.37, 0.556, 8.142], [9.033, 9.702, 18.121], [3.577, 8.256, 18.617], [7.517, 4.172, 22.001], [0.226, 0.213, 17.808], [2.37, 2.873, 14.307], [9.131, 2.755, 19.885], [7.517, 7.952, 23.38], [0.522, 6.706, 21.799], [4.017, 4.177, 22.011], [5.768, 5.288, 22.284], [4.015, 7.955, 23.386], [2.344, 0.455, 20.178], [5.767, 0.044, 22.293], [0.517, 4.176, 22.01], [9.267, 1.406, 23.773], [7.482, 2.914, 18.022], [2.266, 1.411, 23.78], [4.017, 2.707, 23.404], [5.767, 1.408, 23.77], [3.743, 7.278, 16.739], [7.416, 1.586, 19.642], [9.308, 9.773, 16.007], [2.267, 9.104, 23.817], [2.267, 3.856, 23.823], [2.369, 3.116, 19.372], [10.235, 2.704, 17.387], [9.263, 3.852, 23.822], [0.52, 9.43, 22.0], [4.009, 1.458, 21.817], [5.992, 7.985, 19.511], [2.266, 6.661, 23.764], [4.934, 0.757, 15.384], [7.516, 1.454, 21.815], [9.064, 0.181, 19.979], [4.598, 5.853, 17.834], [5.821, 5.445, 20.106], [3.173, 4.634, 14.695], [7.682, 6.676, 19.651], [7.183, 0.047, 18.087], [4.005, 6.706, 21.8], [7.186, 7.06, 13.41], [0.519, 7.954, 23.385], [5.769, 9.1, 23.812], [2.267, 0.05, 22.298], [7.517, 9.426, 21.994], [4.137, 0.764, 17.93], [6.649, 4.947, 13.55], [4.015, 9.431, 22.001], [10.318, 1.31, 15.931], [0.517, 2.707, 23.405], [5.877, 4.174, 18.264], [9.268, 6.656, 23.752], [3.88, 1.655, 19.805], [9.267, 5.287, 22.284], [2.267, 5.294, 22.289], [5.342, 9.54, 18.375], [6.86, 8.578, 14.499], [5.77, 3.853, 23.823], [5.609, 2.826, 19.731], [8.601, 1.586, 15.012], [5.765, 6.659, 23.751], [0.519, 1.458, 21.818], [7.517, 2.705, 23.401], [1.911, 6.591, 17.161], [8.913, 7.897, 18.739], [9.266, 9.097, 23.81], [4.871, 3.771, 12.437], [9.15, 4.086, 18.407], [9.268, 0.044, 22.294], [5.58, 0.299, 20.136], [7.515, 6.7, 21.797], [4.27, 6.759, 19.736], [8.615, 3.524, 13.797], [0.957, 5.719, 17.402], [3.263, 9.744, 13.843], [9.127, 5.363, 20.098], [0.942, 4.816, 18.479], [10.357, 5.564, 16.578], [2.029, 4.442, 19.296], [6.769, 0.291, 14.32], [2.657, 5.407, 20.017], [0.919, 10.121, 15.01], [0.481, 1.534, 19.492], [8.933, 5.792, 14.432], [7.52, 5.42, 18.034], [6.01, 3.773, 13.206], [0.037, 7.888, 15.292], [4.825, 3.076, 16.946], [5.021, 8.761, 16.589], [0.456, 2.754, 14.487], [10.436, 9.232, 15.391], [3.096, 1.46, 13.003]]}, "structure_after_r2SCAN": {"cell_angstrom": [10.5, 10.5, 29.0], "elements": "O O Si Si Si Si O Si O O O Si O O O O O O O O Si Si Si Si O O O O O O O Si O O O O O O Si O Si O O O Si Si Si Si O O Si Si Si O O O Si O O O O O O Si Si Si O O O O O O Hf O O O Hf O Hf O O Hf Hf O Hf O O O O Hf O Hf Hf O O O O O O O O O O O O O O O O Hf O O Hf Hf O Hf O O O O Hf Hf Hf O Hf Hf Hf Hf O O O O O O Hf O O O O Hf Hf O O Hf Dy B Dy O O O B Dy O O Dy O O B O O O O B O", "tags": "01000011111001110101001001000010001001101101101111101111101100010011000011211122222122212221112211222121211111121222211212121221121122211211212111111111111111111111", "positions_angstrom": [[1.488, 1.186, 6.976], [3.574, 1.298, 10.157], [5.208, 3.607, 6.32], [2.001, 6.512, 8.541], [0.108, 1.765, 7.671], [2.524, 10.424, 6.75], [7.015, 9.702, 10.947], [4.212, 1.383, 16.281], [0.93, 5.685, 13.918], [5.139, 9.848, 12.71], [8.759, 3.215, 11.598], [10.142, 4.735, 7.97], [2.964, 9.984, 8.269], [9.244, 0.101, 10.53], [4.641, 9.412, 10.11], [3.091, 5.749, 12.281], [0.076, 7.246, 5.177], [8.778, 7.898, 12.677], [6.92, 10.474, 6.189], [2.445, 8.766, 12.132], [5.449, 0.636, 6.523], [6.545, 5.991, 6.462], [10.215, 6.117, 14.924], [3.738, 6.014, 6.185], [5.057, 3.62, 7.937], [6.776, 4.127, 10.041], [7.717, 6.801, 5.706], [5.443, 2.107, 5.843], [2.614, 6.814, 5.352], [1.752, 9.341, 5.818], [2.426, 7.236, 9.892], [5.653, 4.68, 9.0], [9.348, 0.839, 7.161], [1.266, 7.563, 7.545], [8.901, 7.968, 10.053], [9.539, 5.99, 7.15], [3.376, 6.123, 7.77], [0.963, 9.43, 10.062], [8.317, 4.315, 10.544], [9.103, 8.836, 6.291], [5.592, 9.026, 11.379], [0.373, 1.567, 9.221], [10.342, 3.314, 7.19], [2.674, 1.636, 15.73], [2.544, 5.902, 13.8], [9.23, 7.217, 6.106], [2.644, 1.729, 11.411], [9.349, 7.174, 11.371], [4.394, 4.951, 10.054], [9.187, 4.391, 9.201], [0.305, 0.384, 10.319], [4.172, 0.146, 9.148], [3.759, 4.506, 11.466], [6.512, 2.438, 13.467], [8.524, 5.759, 11.347], [0.449, 7.138, 11.413], [1.607, 8.186, 10.917], [7.96, 9.428, 8.386], [1.154, 1.094, 11.491], [5.902, 7.486, 11.786], [6.523, 4.466, 5.894], [3.907, 4.44, 5.757], [3.986, 0.092, 6.003], [8.256, 9.441, 9.966], [1.427, 7.761, 5.928], [8.323, 10.082, 6.959], [3.087, 7.263, 14.522], [2.526, 3.374, 11.429], [5.176, 6.732, 5.995], [1.083, 5.178, 8.581], [6.45, 5.825, 8.113], [5.37, 0.556, 8.142], [9.014, 9.375, 17.802], [3.561, 7.96, 18.381], [7.508, 3.816, 21.7], [0.216, -0.146, 17.497], [2.359, 2.803, 14.188], [9.107, 2.411, 19.623], [7.509, 7.596, 23.079], [0.513, 6.35, 21.498], [4.008, 3.821, 21.71], [5.759, 4.932, 21.984], [4.007, 7.599, 23.085], [2.34, 0.116, 19.882], [5.759, -0.312, 21.992], [0.509, 3.82, 21.71], [9.258, 1.051, 23.472], [7.468, 2.593, 17.745], [2.258, 1.055, 23.479], [4.008, 2.351, 23.103], [5.759, 1.053, 23.47], [3.648, 6.984, 16.513], [7.394, 1.25, 19.342], [9.205, 9.576, 15.668], [2.259, 8.748, 23.516], [2.258, 3.5, 23.523], [2.341, 2.779, 19.117], [10.246, 2.374, 17.176], [9.255, 3.496, 23.521], [0.511, 9.074, 21.7], [4.001, 1.102, 21.516], [5.993, 7.654, 19.189], [2.257, 6.305, 23.463], [4.932, 0.493, 15.17], [7.507, 1.098, 21.514], [9.048, -0.162, 19.656], [4.579, 5.556, 17.552], [5.815, 5.118, 19.816], [3.089, 4.615, 14.659], [7.676, 6.364, 19.343], [7.159, -0.276, 17.773], [3.996, 6.35, 21.499], [7.167, 6.872, 13.278], [0.51, 7.598, 23.084], [5.761, 8.744, 23.511], [2.259, -0.306, 21.997], [7.509, 9.07, 21.693], [4.129, 0.483, 17.665], [6.585, 4.79, 13.44], [4.007, 9.075, 21.7], [10.298, 1.07, 15.652], [0.508, 2.351, 23.104], [5.875, 3.882, 17.992], [9.26, 6.301, 23.452], [3.853, 1.347, 19.533], [9.258, 4.931, 21.984], [2.258, 4.938, 21.988], [5.322, 9.226, 18.082], [6.786, 8.321, 14.416], [5.762, 3.497, 23.522], [5.591, 2.503, 19.437], [8.578, 1.419, 14.787], [5.757, 6.304, 23.45], [0.51, 1.103, 21.517], [7.508, 2.349, 23.1], [1.833, 6.342, 17.038], [8.908, 7.571, 18.419], [9.257, 8.741, 23.509], [4.754, 3.655, 12.41], [9.136, 3.758, 18.163], [9.26, -0.312, 21.993], [5.568, -0.036, 19.842], [7.507, 6.344, 21.496], [4.267, 6.443, 19.452], [8.537, 3.372, 13.679], [0.899, 5.438, 17.23], [3.257, 9.63, 13.835], [9.112, 5.045, 19.813], [0.909, 4.473, 18.246], [10.301, 5.296, 16.402], [2.013, 4.105, 19.033], [6.793, 0.031, 14.161], [2.658, 5.072, 19.73], [0.862, 9.877, 14.749], [0.462, 1.173, 19.192], [8.824, 5.628, 14.328], [7.516, 5.11, 17.743], [5.939, 3.618, 13.113], [-0.006, 7.662, 15.219], [4.82, 2.819, 16.658], [4.885, 8.496, 16.305], [0.463, 2.577, 14.329], [10.368, 9.01, 15.14], [3.104, 1.358, 12.95]]}, "notes_on_the_results": {"known_limit": "Where our DFT code holds a lanthanide's 4f shell in the core, it uses pslibrary's PAW files with an added f projector. That projector was set by agreement with VASP, so a repeat in VASP isn't wholly independent. "}, "run_times": ["melt and quench of 2 cells with the learned potential PET-MAD, 64 runs (164 atoms): 2,063 to 5,415 s each on 4 vCPUs (AMD EPYC, Intel Xeon).", "r²SCAN relaxation in our DFT code, 128 runs (164 atoms): 121 to 945 s each on 16 vCPUs (AMD EPYC, Intel Xeon).", "HSE06 single point in our DFT code, 4 runs (164 atoms): 488 to 1,310 s each on 16 vCPUs (AMD EPYC, Intel Xeon)."]}